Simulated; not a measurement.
{"formula": "CuScOS", "space_group": "P222_1", "property": "band gap", "method": {"name": "HSE06, without phonons or spin–orbit coupling, but for the values that name the coupling", "program": "dft", "known_error": "In our tests on 80 compounds of Cu or Ag, HSE06 missed the measured gap by 0.35 eV on average, and was usually too narrow."}, "notes": ["Coordinates of k are in the reciprocal axes of the conventional cell."], "values": {"band_gap_eV": 2.55, "gap_type": "indirect", "valence_top_at": "zone-boundary point k = (0.5, 0, 0.5)", "conduction_bottom_at": "Γ", "least_direct_gap_eV": 2.66, "least_direct_gap_at": "zone-boundary point k = (0, 0.5, 0)", "band_gap_with_spin_orbit_eV": 2.54}, "structure": {"cell": {"a": 5.293, "b": 9.958, "c": 5.292}, "sites": [["Cu", "2a", 0.277, 0, 0], ["Cu", "2c", 0, 0.1954, 0.25], ["Sc", "2c", 0, 0.5963, 0.25], ["Sc", "2d", 0.5, 0.4037, 0.25], ["O", "2b", 0.2481, 0.5, 0], ["O", "2b", 0.7488, 0.5, 0], ["S", "4e", 0.2822, 0.2129, 0.9685]], "relaxed_in": "r²SCAN", "starting_structure": "a calculated one from the Open Quantum Materials Database"}, "ground_state": {"method": "r²SCAN", "program": "dft", "energy_above_hull_meV_per_atom": 123, "band_gap_eV": 1.63, "magnetic_order": "none"}, "notes_on_the_results": {"notes": ["The gap with spin–orbit coupling is HSE06's, less the 0.01 eV that the coupling takes from the gap in r²SCAN on this structure.", "The remaining notes are on the crystal's structure and ground state.", "The crystal's relaxation began in space group P2_1 with 16 atoms in the primitive cell, and ended within 0.03 Å of the higher symmetry of space group P222_1."]}, "run_times": {"this_property": ["HSE06 single point (16 atoms, 36 k-points): 14 s on 16 vCPUs (AMD EPYC).", "r²SCAN+SOC single point with band energies (16 atoms, 36 k-points, with a search for the band edges over many further k-points): 4.5 min on 16 vCPUs (Intel Xeon).", "Together these used 76 vCPU-minutes.", "Of these, the runs added for a study of the band edges with spin–orbit coupling (methods run: r²SCAN+SOC) used 73 vCPU-minutes.", "A calculation may also rest on runs that weren't added for it."]}}